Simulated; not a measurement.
{"formula": "Au2GaBi", "space_group": "Pmmn", "property": "Mössbauer parameters", "of": {"nucleus": "197Au"}, "method": {"name": "r²SCAN", "program": "dft", "known_error": "Those of linear gold(I) were 11 to 38% too small, and those of square-planar gold(III) up to 1.9 mm/s off, most of all where the measured one is near zero."}, "notes": ["Spin–orbit coupling is left out, which can move the gradients at and beside Au and Bi. In our tests it moved some heavy elements' by next to nothing, and Bi's in Bi₂Se₃ by over half.", "The line was fitted to shifts from −1.47 to +2.45 mm/s, so one outside that range may be further off."], "structure": {"origin_choice": 2, "cell": {"a": 4.158, "b": 5.557, "c": 7.697}, "sites": [["Au", "4e", 0.25, 0.503, 0.2095], ["Ga", "2a", 0.25, 0.25, 0.9184], ["Bi", "2b", 0.25, 0.75, 0.5773]], "relaxed_in": "r²SCAN", "starting_structure": "a calculated one from the Alexandria database"}, "values": {"sites": {"Au": {"isomer_shift_mm_per_s": null, "quadrupole_splitting_mm_per_s": -1.93, "Vzz_1e21_V_per_m2": -18.1, "asymmetry": 0.19, "Vzz_axis": "along b (towards a neighbouring Au)"}}}, "ground_state": {"method": "r²SCAN", "program": "dft", "energy_above_hull_meV_per_atom": 26, "magnetic_order": "none"}, "notes_on_the_results": {"notes": ["The parameters are for atoms at rest. Velocities are for the γ ray of 77.3 keV. The splitting has the sign of eQVzz, for the ground level's tabulated quadrupole moment Q of +547 mb (Stone, IAEA, INDC(NDS)-0833, 2021).", "At Au the isomer shift comes out as +2.74 mm/s.", "By Löwdin's projections in the DFT code, Au's d orbitals hold 9.62 electrons, and dxy + dx²−y² − (dxz + dyz)/2 − dz² is +0.01, with z along the axis of Vzz. These counts move charge from anions to cations, so they compare only between sites with like neighbours, and to about 0.03 electron. A positive imbalance makes Vzz more positive, but uneven p orbitals, which aren't counted, often outweigh it.", "The isomer shift is against a source in Pt, from the density at the nucleus by a straight line that is fitted to the measured shifts of 12 sites. It misses those by nearly a fifth of their range, so the shift isn't given as a value."]}, "run_times": {"this_property": ["r²SCAN single point with electric field gradients (8 atoms, 2,288 k-points): 3.8 min on 4 vCPUs (Intel Xeon).", "r²SCAN single point with electric field gradients on a coarser k-mesh as a check (8 atoms, 1,056 k-points): 66 s on 4 vCPUs (Intel Xeon).", "r²SCAN single point (8 atoms, 490 k-points): 34 s on 4 vCPUs (AMD EPYC).", "Together these used 22 vCPU-minutes."]}}